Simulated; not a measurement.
{"formula": "HoIr2Si2", "space_group": "P4/nmm", "property": "orbital make-up of the electronic states", "method": {"name": "r²SCAN, with Löwdin's projections of the states", "program": "our DFT code", "known_error": "In our tests on 61 crystals, our DFT code and VASP agreed within 0.05 eV on a centre and 1 point on a share nine times in ten, but another choice of orbitals often changes a share by 10 to 60% of itself, and typically moves a centre by 0.1 eV, or by 0.3 for an early metal's d and 0.7 for a metal's p."}, "notes": ["Our DFT code projects the states on free atoms' orbitals, made orthogonal by Löwdin's method, and our own script averages over energy, so counts and shares are approximate.", "A shell's centre is the mean energy of the middle 80% of its filled states, over all its element's atoms, and its marks are the means around their 10% and 90% points. Its count includes its share of the bonds, so a formally empty shell has one too.", "Energies are from the Fermi level, and states are counted down to −12 eV, or −17 for Ho 5d and Si 3p. A shell may have gaps between its marks, so its centre is a mean and needn't be a level. Weight in a distant band can pull a mark far out, and the centre too.", "Densities of states are of both spins, and are converged to about 5%, except beside narrow peaks and in dips. Those at the Fermi level are averaged over about 0.1 eV, so beside a steep edge they take in its tail.", "The rest of the states lies in shells that aren't named, such as most elements' outer s, or in no orbital, as between the atoms. Most metals' empty p shells aren't projected on, so their neighbours' counts and shares take in part of that weight.", "The d shell of Ho is wide enough to take in part of the neighbours' states, so its weight in the filled states and at the Fermi level can be too high.", "These states are calculated without spin–orbit coupling, which would split Ir 5d.", "The remaining notes are on the crystal's structure and ground state.", "A real form can lie above another if it is made at high pressure or temperature. DFT can also misrank two forms, as r²SCAN puts rutile above anatase, and hcp Co above bcc.", "Ho is calculated as trivalent, with its 4f electrons held in the core, so their moment and levels are left out. Its PAW file is pslibrary's, regenerated with an added f projector that was set by agreement with VASP.", "The ground state's values with spin–orbit coupling are our DFT code's without it, plus the changes that VASP finds in r²SCAN, since our DFT code can't add it with our PAW files that hold 4f electrons in the core."], "caution": "The crystal's structure or ground state is in some doubt; see the notes after the results.", "values": {"filled_shells": {"Ho 5d": {"electrons_per_atom": 2.1, "centre_eV": -3.09, "lower_mark_eV": -8.3, "upper_mark_eV": -0.3}, "Ir 5d": {"electrons_per_atom": 8.1, "centre_eV": -3.54, "lower_mark_eV": -6.1, "upper_mark_eV": -1.5}, "Si 3p": {"electrons_per_atom": 2.8, "centre_eV": -4.39, "lower_mark_eV": -7.3, "upper_mark_eV": -0.8}}, "states_at_the_fermi_level_per_eV_per_atom": 0.43, "mean_states_per_eV_per_atom_in_ranges_from_the_fermi_level": {"−1.5 to 0 eV": 0.47, "−0.3 to 0 eV": 0.5, "0 to 0.3 eV": 0.36, "0 to 1.5 eV": 0.36}, "shares_at_the_fermi_level_percent": {"Ir 5d": 32, "Ho 5d": 29, "Si 3p": 28, "the rest": 11}, "states_at_the_fermi_level_per_eV_per_atom_of_its_element": {"Ho 5d": 0.61, "Ir 5d": 0.34, "Si 3p": 0.3}}, "structure": {"origin_choice": 2, "cell": {"a": 4.093, "c": 9.807}, "sites": [["Ho", "2c", 0.25, 0.25, 0.2536], ["Ir", "2a", 0.75, 0.25, 0], ["Ir", "2c", 0.25, 0.25, 0.6296], ["Si", "2b", 0.75, 0.25, 0.5], ["Si", "2c", 0.25, 0.25, 0.8693]], "relaxed_in": "r²SCAN", "starting_structure": "a calculated one from the Materials Project"}, "ground_state": {"method": "r²SCAN", "program": "our DFT code", "energy_above_hull_meV_per_atom": 29, "magnetic_order_without_4f_moments": "none"}, "notes_on_the_results": {"notes": ["Within 1.5 eV of the Fermi level the density of states, per eV and atom and averaged over about 0.1 eV, is highest (0.55) at −0.35 eV. Within 1.5 eV of the Fermi level it is lowest (0.30) at +0.50 eV.", "The remaining notes are on the crystal's structure and ground state.", "The crystal lies 29 meV per atom above another structure of this formula, one from the Materials Project in space group I4/mmm."]}, "run_times": {"this_property": ["Our DFT code, r²SCAN single point with density of states (10 atoms, 324 k-points, 1,792-point k-mesh for the density of states): 15 s on 16 vCPUs (AMD EPYC)."]}}